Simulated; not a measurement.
{"formula": "Hf4CuAg", "space_group": "P4/mmm", "property": "relaxed structure and formation energy", "method": {"name": "r²SCAN", "program": "dft", "known_error": "On alloys and other crystals with few anions or none in our tests, it missed measured formation enthalpies by 0.05 eV per atom and volumes by 1.5% on average. Its competing phases and elements may have used any of our builds. Put on one zero, their energies agreed within 0.13 meV per atom in nine of ten, but about one magnetic run in fifty ended in another state."}, "notes": ["A learned potential took the relaxation's first steps, and DFT finished it. No distortion of lower symmetry was looked for, except any that an order of spins or orbitals brings, so the crystal may be unstable against one.", "The values with spin–orbit coupling rest on a further run, with no atom moved. All the others leave it out.", "The hull is built from a list of measured and predicted phases of these elements, in the same method. Most of those were relaxed by a learned potential and then loosely by DFT, which in a few left the potential's cell as it was.", "In our tests the cohesive energies of 22 transition metals missed by 0.4 eV per atom on average, and a compound carries its elements' errors in proportion.", "The states at the Fermi level are averaged over about 0.1 eV.", "A label such as Hf1 counts that element's sites, in the structure's order.", "The formation energy is relative to hcp Hf, fcc Cu and fcc Ag.", "Our list of phases has no other structure of this formula, so none was compared."], "values": {"formation_energy_eV_per_atom": -0.128, "energy_above_hull_meV_per_atom": 1, "cohesive_energy_eV_per_atom": 5.5, "band_gap_eV": 0.0, "states_at_fermi_level_per_eV_per_atom": 0.5, "unenhanced_sommerfeld_coefficient_mJ_per_K2_per_mol_of_atoms": 1.18, "density_g_per_cm3": 12.57, "volume_Å3_per_atom": 19.49, "magnetic_order": "none", "formation_energy_with_spin_orbit_eV_per_atom": -0.131, "band_gap_with_spin_orbit_eV": 0.0, "states_at_fermi_level_with_spin_orbit_per_eV_per_atom": 0.47, "dimensions_of_bonding": 3, "is_polar": false, "nearest_neighbours_Å": {"Hf–Cu": 2.84, "Hf–Ag": 3.0}, "neighbours": {"Hf1": "4 Ag at 3.00 Å and 8 Hf (4 at 3.06 and 4 at 3.18 Å) [cuboctahedron]", "Hf2": "4 Cu at 2.84 Å and 9 Hf (4 at 3.06, 4 at 3.18 and 1 at 3.45 Å)", "Cu": "8 Hf at 2.84 Å and 4 Cu at 3.18 Å [distorted cuboctahedron]", "Ag": "8 Hf at 3.00 Å and 4 Ag at 3.18 Å [cuboctahedron]"}, "lowest_mixture_of_other_formulas": [{"formula": "Hf2Ag", "space_group": "I4/mmm", "share_of_atoms": 0.5, "formation_energy_eV_per_atom": -0.105, "structure_is_from": "the Materials Project"}, {"formula": "Hf2Cu", "space_group": "I4/mmm", "share_of_atoms": 0.5, "formation_energy_eV_per_atom": -0.153, "structure_is_from": "the Materials Project"}], "energy_above_that_mixture_meV_per_atom": 1}, "structure": {"cell": {"a": 3.182, "c": 11.548}, "sites": [["Hf", "2g", 0, 0, 0.3283], ["Hf", "2h", 0.5, 0.5, 0.1494], ["Cu", "1a", 0, 0, 0], ["Ag", "1d", 0.5, 0.5, 0.5]], "relaxed_in": "r²SCAN", "before_relaxation": {"source": "a calculated one from the Alexandria database", "space_group": "P4/mmm", "cell": {"a": 3.194, "c": 11.651}, "sites": [["Hf", "2g", 0, 0, 0.327], ["Hf", "2h", 0.5, 0.5, 0.1499], ["Cu", "1a", 0, 0, 0], ["Ag", "1d", 0.5, 0.5, 0.5]]}}, "notes_on_the_results": {"notes": ["The relaxed crystal is itself among the listed phases, one built by analogy with a form of Ti₄CuAg.", "No lower state came from starting with parallel spins."]}, "run_times": {"relaxation_and_ground_state": ["The learned potential PET-MAD, first guess at the structure, which DFT may not use (6 atoms): 12 s on 4 vCPUs (AMD EPYC).", "r²SCAN single point, 5 runs (6 atoms): from 8 s (256 k-points, light settings) to 17 s (726 k-points) on 4 vCPUs (AMD EPYC), summing to 60 s.", "r²SCAN relaxation (6 atoms, 324 k-points, 6 steps): 22 s on 4 vCPUs (AMD EPYC).", "r²SCAN single point with band energies (6 atoms, 392 k-points, bands at 198 k-points): 24 s on 4 vCPUs (AMD EPYC).", "r²SCAN single point with density of states (6 atoms, 243 k-points, 1,944-point k-mesh for the density of states): 15 s on 4 vCPUs (AMD EPYC).", "r²SCAN+SOC single point with density of states (6 atoms, 243 k-points, 1,944-point k-mesh for the density of states): 22 s on 16 vCPUs (AMD EPYC).", "Together these used 15 vCPU-minutes."]}}